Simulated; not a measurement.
{"formula": "C14H8Ag2N8", "space_group": "P-1", "property": "Seebeck coefficient against doping and temperature", "of": {"carriers": "electrons"}, "method": {"name": "Boltzmann equation at a constant relaxation time, on r²SCAN's bands with spin–orbit coupling and without rVV10", "program": "The DFT code and BoltzTraP2 26.3.1", "known_error": "In our only tests with gaps over 1 eV in r²SCAN, on three oxides and TiCoSb, whose gaps reach 2.2 eV, it fell short of all 14 measured coefficients, typically by a third."}, "notes": ["BoltzTraP2 interpolated the bands from 238 k-points that symmetry leaves distinct, and misses further points near the edges by about 1 meV.", "Each mass is that of one parabolic band with as many electrons and the same conductivity or Seebeck coefficient.", "The values without an axis are for grains of all orientations side by side. In so low a symmetry the axes are the conductivity's principal ones, which are found anew at each doping and temperature.", "While one sign of carrier conducts, the coefficient depends on how the relaxation time changes with energy, and not on its length. The second set of values has scattering in proportion to the density of states, which in doped crystals missed measurements by more, nearly always falling short, and sometimes had the wrong sign.", "The highest power factor is sought among the dopings of 10¹⁷ to 10²¹ per cm³ that give the coefficient the carriers' own sign, and leave the Fermi level within 0.5 eV of the gap.", "Doping only moves the Fermi level in the static crystal's bands, which is crude at 10²¹ per cm³. Phonon drag and polarons are left out, and whether the crystal can be so doped or so heated isn't calculated.", "The remaining notes are on the crystal's structure and ground state.", "The gap in r²SCAN+rVV10 is typically 20 to 30% too narrow, by our tests."], "values": {"net_doping_per_cm3": [1e+18, 1e+19, 1e+20, 1e+21], "seebeck_coefficient_microvolt_per_K": {"300 K": [-560, -363, -178, -51], "600 K": [-651, -453, -259, -84], "900 K": [-691, -493, -296, -102]}, "seebeck_coefficient_with_scattering_by_density_of_states_microvolt_per_K": {"300 K": [-498, -302, -122, -9], "600 K": [-588, -390, -197, -36], "900 K": [-638, -440, -244, -62]}, "seebeck_coefficient_by_axis_microvolt_per_K": {"best conducting": {"300 K": [-562, -365, -181, -57], "600 K": [-656, -458, -264, -90], "900 K": [-697, -498, -301, -107]}, "second": {"300 K": [-562, -365, -181, -50], "600 K": [-653, -455, -260, -83], "900 K": [-692, -494, -297, -102]}, "third": {"300 K": [-551, -354, -166, -19], "600 K": [-627, -429, -233, -47], "900 K": [-663, -465, -266, -67]}}, "conductivity_over_relaxation_time_1e18_per_ohm_m_s": {"300 K": [0.018, 0.17, 1.7, 11], "600 K": [0.014, 0.14, 1.3, 9.4], "900 K": [0.01, 0.1, 1.0, 7.6]}, "conductivity_over_relaxation_time_by_axis_1e18_per_ohm_m_s": {"best conducting": {"300 K": [0.032, 0.32, 3.1, 22], "600 K": [0.026, 0.26, 2.5, 19], "900 K": [0.02, 0.2, 2.0, 15]}, "second": {"300 K": [0.012, 0.11, 1.1, 7.7], "600 K": [0.0091, 0.091, 0.88, 6.4], "900 K": [0.007, 0.07, 0.68, 5.2]}, "third": {"300 K": [0.0089, 0.088, 0.81, 3.8], "600 K": [0.0061, 0.06, 0.56, 3.1], "900 K": [0.0041, 0.041, 0.39, 2.4]}}, "fermi_level_above_the_conduction_band_bottom_eV": {"300 K": [-0.1, -0.04, 0.03, 0.17], "600 K": [-0.27, -0.15, -0.03, 0.15], "900 K": [-0.47, -0.29, -0.1, 0.12]}, "conductivity_mass_in_electron_masses": {"300 K": [1.6, 1.6, 1.7, 2.5], "600 K": [2.1, 2.1, 2.2, 3.0], "900 K": [2.7, 2.7, 2.8, 3.7]}, "seebeck_mass_in_electron_masses": {"300 K": [1.7, 1.7, 1.7, 1.7], "600 K": [1.7, 1.7, 1.7, 1.5], "900 K": [1.5, 1.5, 1.5, 1.2]}, "highest_power_factor_over_relaxation_time_1e10_W_per_m_K2_s": {"300 K": 5.5, "600 K": 11, "900 K": 12}, "doping_at_that_power_factor_per_cm3": {"300 K": 2e+20, "600 K": 3e+20, "900 K": 4e+20}, "seebeck_coefficient_at_that_power_factor_microvolt_per_K": {"300 K": -141, "600 K": -174, "900 K": -189}, "gap_of_these_bands_eV": 1.91}, "structure": {"cell": {"a": 5.914, "b": 7.44, "c": 8.014, "alpha": 87.75, "beta": 84.53, "gamma": 80.66}, "sites": [["Ag", "2i", 0.1743, 0.1005, 0.3969], ["C", "2i", 0.0232, 0.4583, 0.9171], ["C", "2i", 0.0976, 0.6197, 0.3455], ["C", "2i", 0.1453, 0.5285, 0.1959], ["C", "2i", 0.2389, 0.3605, 0.8654], ["C", "2i", 0.2744, 0.2762, 0.7126], ["C", "2i", 0.2606, 0.9132, 0.0288], ["C", "2i", 0.3188, 0.8368, 0.7489], ["N", "2i", 0.108, 0.282, 0.609], ["N", "2i", 0.222, 0.9946, 0.153], ["N", "2i", 0.3358, 0.849, 0.6017], ["N", "2i", 0.3098, 0.8015, 0.9075], ["H", "2i", 0.2281, 0.6172, 0.4321], ["H", "2i", 0.3161, 0.4525, 0.1681], ["H", "2i", 0.3797, 0.3458, 0.944], ["H", "2i", 0.4401, 0.199, 0.6706]], "relaxed_in": "r²SCAN+rVV10", "starting_structure": "a measured one from the Crystallography Open Database"}, "ground_state": {"method": "r²SCAN+rVV10", "program": "dft", "energy_above_hull_meV_per_atom": 308, "magnetic_order": "none"}, "notes_on_the_results": {"notes": ["The bands have a gap of 1.91 eV, against a gap of 1.93 eV without spin–orbit coupling.", "Within 0.3 eV of their bottom, the conduction bands have minima at the zone-boundary point k = (0.5, 0.5, 0) (one valley). Here k is in the reciprocal axes of the conventional cell. Valleys with a barrier of under 15 meV between them count as one.", "The remaining notes are on the crystal's structure and ground state.", "Its volume ends 8% smaller than in the measured structure from which it began. The calculation leaves out thermal and zero-point expansion."]}, "run_times": {"this_property": ["r²SCAN single point, 2 runs (32 atoms): 6 s (36 k-points) and 11 s (120 k-points) on 16 vCPUs (AMD EPYC).", "r²SCAN single point with band energies, 2 runs (32 atoms, 36 k-points): 14 s (bands at 59 k-points) and 18 s (bands at 112 k-points) on 16 vCPUs (AMD EPYC).", "r²SCAN+SOC single point with band energies, 2 runs (32 atoms, 36 k-points): 38 s (bands at 61 k-points) and 1.9 min (bands at 209 k-points) on 16 vCPUs (AMD EPYC).", "BoltzTraP2, band interpolation and Boltzmann transport (32 atoms, 5 bands, 238 irreducible k-points): 3 s on 4 vCPUs (Intel Xeon).", "BoltzTraP2, band interpolation and search for valleys (32 atoms, 5 bands, 238 irreducible k-points): 2 s on 4 vCPUs (Intel Xeon).", "Together these used 54 vCPU-minutes."]}}